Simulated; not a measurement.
{"formula": "TlCl", "space_group": "Pm-3m", "property": "the elastic constants, and the bulk, shear and Young's moduli", "method": {"name": "small strains, starting from the crystal as relaxed in PBEsol", "program": "our DFT code", "run_in": "PBEsol", "as_run": ["Our DFT code strained the relaxed crystal, in PBEsol."], "in_general": "The cell is strained slightly along each independent direction, its atoms are relaxed, and the elastic constants are read from the stresses, in the ground state's own method and magnetic order. The moduli are Hill's means for a dense polycrystal at 0 K. They say how a perfect crystal gives at first, and nothing of when it yields or breaks. Our DFT code, VASP or ABINIT gives the forces and stresses, and our own scripts fit the constants to them. Outside our DFT code they also relax the atoms, and they correct VASP's stress for its cutoff."}, "notes": ["Our DFT code strained the relaxed crystal, in PBEsol."], "values": {"bulk_modulus_in_GPa": 30, "shear_modulus_in_GPa": 12, "Young's_modulus_in_GPa": 31}, "structure": {"cell": {"a": 3.769}, "sites": [["Tl", "1a", 0, 0, 0], ["Cl", "1b", 0.5, 0.5, 0.5]], "relaxed_in": "PBEsol", "starting_structure": "a measured one from the Crystallography Open Database"}, "notes_on_the_results": {"notes": ["Elastic constants in GPa (atoms relaxed under strains of about 1%): C₁₁ = 47.7, C₁₂ = 21.3, C₄₄ = 10.7.", "A polycrystal, by Hill's mean: bulk modulus 30.1 GPa, shear modulus 11.7 GPa, Young's modulus 31.0 GPa, Poisson's ratio 0.33."]}, "run_times": {"this_calculation": ["Our DFT code, PBEsol relaxation in a fixed cell for the elastic constants, 2 runs (2 atoms, 500 k-points, 1 step): 1 to 2 s each on 4 vCPUs (Intel Xeon)."]}}